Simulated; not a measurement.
{"formula": "K4NpTa3O12", "space_group": "Im-3m", "property": "refractive index and optical absorption", "method": {"name": "r²SCAN by independent particles, moved to HSE06's gap, without excitons, local fields, phonons or spin–orbit coupling", "program": "dft", "known_error": "We have no test on magnets, and in our tests on 54 other crystals with direct gaps over 1.2 eV, it missed the refractive index measured below the gap by 3% on average."}, "notes": ["Spin–orbit coupling, which is left out, splits a partly filled f shell, and may change the gap and this spectrum markedly.", "The onsets share the error of HSE06's gap. We have no test on such magnets, and in our tests on four magnetic dioxides of actinides HSE06 missed the measured gap by 0.3 eV on average.", "Coordinates of k are in the reciprocal axes of the conventional cell.", "The remaining notes are on the crystal's structure and ground state.", "A partly filled 5f shell has several states in r²SCAN, and a calculation can end in one that is up to 0.1 eV per atom above the lowest, with another gap and another ranking of the magnetic orders.", "The ground state's moments on neptunium are the spins alone, without the orbital moments that spin–orbit coupling brings. The real moments on neptunium, and their order, may be quite different, or they may vanish.", "r²SCAN puts the filled 5f levels of neptunium too high and the empty ones too low, so the real gap may be much wider than r²SCAN's, as it was by 1.5 to 2 eV in our tests of three dioxides.", "With spin–orbit coupling a gap in r²SCAN is usually too narrow, so it needn't be nearer the real one than the gap without.", "r²SCAN can choose the wrong magnetic order, or give one to a crystal that really has none."], "caution": "Some of these results are doubtful; see the notes after them.", "structure": {"cell": {"a": 8.129}, "sites": [["K", "8c", 0.25, 0.25, 0.25], ["Np", "2a", 0, 0, 0], ["Ta", "6b", 0, 0.5, 0.5], ["O", "12d", 0.25, 0, 0.5], ["O", "12e", 0.2596, 0, 0]], "relaxed_in": "r²SCAN", "starting_structure": "a calculated one from the Alexandria database"}, "values": {"refractive_index_at_long_wavelengths": 2.06, "electronic_permittivity": 4.22, "refractive_index_at_589_nm": 2.11, "abbe_number": 22, "onset_of_direct_absorption_at_1_per_μm_eV": 2.93, "onset_above_band_gap_eV": 0.03, "onset_of_direct_absorption_at_10_per_μm_eV": 4.63, "direct_absorption_at_589_nm_per_μm": 0, "efficiency_of_an_ideal_solar_cell_0.5_μm_thick_by_direct_absorption_percent": 4.2}, "ground_state": {"method": "r²SCAN", "program": "dft", "energy_above_hull_meV_per_atom": 36, "magnetic_order": "ferromagnetic", "kind_of_order_is_decided_in_this_method": false}, "notes_on_the_results": {"notes": ["Every transition is moved up by 1.86 eV, which makes the least direct gap 2.92 eV, as in HSE06. The band gap in HSE06 is 2.90 eV, and without phonons nothing is absorbed between the two. The calculated cell is nearly 4 copies of a smaller one, whose bands it folds together, so the least direct gap here may be an indirect gap of that smaller cell.", "The transition across r²SCAN's least direct gap, at a point near k = (0.32, 0.27, 0.21) in this cell's folded zone, is weak: its Kane energy 2|p|²/m is 0.04 eV, as a mean over polarisations. That is summed over the 2 transitions within about 0.03 eV of the lowest. No transition at that point up to 3.0 eV higher has a mean Kane energy of 1 eV.", "Some polarisation reaches 1 per μm at 2.92 eV, and at 3.03 eV all of them do, a spread of 0.11 eV.", "Up to 10 eV, the mean ε₂, smoothed by 0.1 eV, has peaks of 0.39 at 3.9 eV and 6.0 at 6.9 eV.", "Sunlight (AM1.5G) offers 2.4 mA/cm² above the band gap of 2.90 eV, of which a film 500 nm thick on a mirror, with no reflection at its front, absorbs 1.8. With only the radiative loss of a perfect absorber with that gap, a film's efficiency would be 4.2%. That is as uncertain as the absorption near the edge.", "The shift exceeds the gap that it corrects, so the strength of the absorption near the edge is uncertain. Where that absorption is strong, the index is uncertain too, even at long wavelengths. In a magnet one shift for all transitions is crude, and those within an ion's own shell, which colour many such crystals, are missing. Its magnetic order, with its orbitals, has less symmetry than the given structure, and so adds to any difference between polarisations. Domains, or warmth, would average that part out. With Np, spin–orbit coupling could lower the edge by anything from almost nothing to about 1.2 eV, and no value from this spectrum is corrected for that. If p, d or f levels of Np form a band edge, spin–orbit coupling mixes them, which can brighten a weak or forbidden transition, though not one that parity forbids, and can shrink the spread between polarisations. r²SCAN misplaces the f levels of Np, so the transitions from or to them are unreliable.", "The order of its spins splits polarisations that the given structure makes alike, so the spread of the onsets is unsure, and the birefringence may owe something to that order.", "The remaining notes are on the crystal's structure and ground state.", "The magnetic order is undecided, since the runs disagree on how the lowest states rank. The spins lie 7.0 Å or more apart and hardly couple, so they would be paramagnetic at all but the lowest temperatures.", "A distortion to a lower symmetry strains the crystal by up to 0.3% and shifts atoms by up to 0.01 Å, which is averaged out in the structure that is given."]}, "run_times": {"this_property": ["HSE06 single point with band energies, 2 runs (20 atoms, 3×3×3 k-mesh, bands at 6 k-points, spin-polarised): 3.8 to 7.9 min each on 16 vCPUs (Intel Xeon).", "PBEsol+U single point, 2 runs (20 atoms, 2×2×2 k-mesh, spin-polarised): 13 s each on 4 vCPUs (Intel Xeon).", "PBEsol+U search for the lowest filling of the orbitals (20 atoms, 2×2×2 k-mesh, spin-polarised, light settings): 3.1 min on 4 vCPUs (Intel Xeon).", "r²SCAN single point with independent-particle optics, 2 runs (20 atoms, 175 k-points, spin-polarised): 37 s (1 k-point for the optics, 53 empty bands) and 6.7 min (86 empty bands, k·p interpolation between the k-points) on 16 vCPUs (Intel Xeon).", "Together these used 5.3 vCPU-hours."]}}